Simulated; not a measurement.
{"formula": "BaLaAu10", "space_group": "Pmmm", "property": "relaxed structure and formation energy", "method": {"name": "r²SCAN", "program": "our DFT code", "known_error": "On alloys and other crystals with few anions or none in our tests, it missed measured formation enthalpies by 0.05 eV per atom and volumes by 1.5% on average. Its competing phases and elements may have used any of our builds. Put on one zero, their energies agreed within 0.13 meV per atom in nine of ten, but about one magnetic run in fifty ended in another state."}, "notes": ["A learned potential took the relaxation's first steps, and DFT finished it. No distortion of lower symmetry was looked for, except any that an order of spins or orbitals brings, so the crystal may be unstable against one.", "The values with spin–orbit coupling rest on a further run, with no atom moved. All the others leave it out. In our tests on six compounds, our DFT code and VASP differed by 0.01 eV per atom on average in the coupling's effect on the formation energy.", "The hull is built from a list of measured and predicted phases of these elements, in the same method. Most of those were relaxed by a learned potential and then loosely by DFT, which in a few left the potential's cell as it was.", "In our tests the cohesive energies of 22 transition metals missed by 0.4 eV per atom on average, and a compound carries its elements' errors in proportion.", "The states at the Fermi level are averaged over about 0.1 eV.", "A label such as Au1 counts that element's sites, in the structure's order.", "The formation energy is relative to bcc Ba, double hcp La and fcc Au.", "Our list of phases has no other structure of this formula, so none was compared."], "values": {"formation_energy_eV_per_atom": -0.485, "energy_above_hull_meV_per_atom": 37, "cohesive_energy_eV_per_atom": 3.83, "band_gap_eV": 0.0, "states_at_fermi_level_per_eV_per_atom": 0.46, "unenhanced_sommerfeld_coefficient_mJ_per_K2_per_mol_of_atoms": 1.1, "density_g_per_cm3": 14.35, "volume_Å3_per_atom": 21.66, "magnetic_order": "none", "formation_energy_with_spin_orbit_eV_per_atom": -0.498, "band_gap_with_spin_orbit_eV": 0.0, "states_at_fermi_level_with_spin_orbit_per_eV_per_atom": 0.45, "dimensions_of_bonding": 3, "is_polar": false, "nearest_neighbours_Å": {"Au–Au": 2.8, "La–Au": 3.21, "Ba–Au": 3.34}, "neighbours": {"Ba": "18 Au at 3.34 to 3.72 Å", "La": "18 Au at 3.21 to 3.67 Å", "Au1": "8 Au at 2.80 Å and 4 La at 3.67 Å [icosahedron]", "Au2": "8 Au (4 at 2.88 and 4 at 2.90 Å) and 4 Ba at 3.67 Å [icosahedron]", "Au3": "9 Au at 2.80 to 3.29 Å, 2 La at 3.27 Å and 1 Ba at 3.35 Å", "Au4": "9 Au (6 at 2.82 to 2.88 and 3 at 3.29 to 3.44 Å), 1 La at 3.21 Å and 2 Ba at 3.34 Å", "Au5": "8 Au at 2.80 to 2.91 Å, 2 La at 3.61 Å and 2 Ba at 3.72 Å [icosahedron]"}, "lowest_mixture_of_other_formulas": [{"formula": "BaAu5", "space_group": "P6/mmm", "share_of_atoms": 0.5, "formation_energy_eV_per_atom": -0.486, "structure_is_from": "the Materials Project"}, {"formula": "LaAu6", "space_group": "C2/c", "share_of_atoms": 0.336, "formation_energy_eV_per_atom": -0.484, "structure_is_by_analogy": true}, {"formula": "La14Au51", "space_group": "P-6", "share_of_atoms": 0.164, "formation_energy_eV_per_atom": -0.712, "structure_is_from": "the Materials Project"}], "energy_above_that_mixture_meV_per_atom": 37}, "structure": {"cell": {"a": 4.611, "b": 5.716, "c": 9.864}, "sites": [["Ba", "1a", 0, 0, 0], ["La", "1g", 0, 0.5, 0.5], ["Au", "1d", 0.5, 0, 0.5], ["Au", "1f", 0.5, 0.5, 0], ["Au", "2q", 0, 0, 0.3391], ["Au", "2r", 0, 0.5, 0.1746], ["Au", "4v", 0.5, 0.2543, 0.2569]], "relaxed_in": "r²SCAN", "before_relaxation": {"source": "a calculated one from the Alexandria database", "space_group": "Pmmm", "cell": {"a": 4.642, "b": 5.846, "c": 9.893}, "sites": [["Ba", "1a", 0, 0, 0], ["La", "1g", 0, 0.5, 0.5], ["Au", "1d", 0.5, 0, 0.5], ["Au", "1f", 0.5, 0.5, 0], ["Au", "2q", 0, 0, 0.3395], ["Au", "2r", 0, 0.5, 0.1759], ["Au", "4v", 0.5, 0.2548, 0.2572]]}}, "notes_on_the_results": {"notes": ["The relaxed crystal is itself among the listed phases, one from Alexandria.", "No lower state came from starting with parallel spins."]}, "run_times": {"relaxation_and_ground_state": ["The learned potential PET-MAD, first guess at the structure, which DFT may not use (12 atoms): 15 s on 4 vCPUs (AMD EPYC).", "Our DFT code, r²SCAN single point, 5 runs (12 atoms): from 11 s (120 k-points, light settings) to 26 s (336 k-points) on 4 vCPUs (AMD EPYC), summing to 97 s.", "Our DFT code, r²SCAN relaxation, 2 runs (12 atoms): 14 s (150 k-points, 6 steps) and 21 s (336 k-points, 5 steps) on 16 vCPUs (AMD EPYC).", "Our DFT code, r²SCAN single point with band energies (12 atoms, 180 k-points, bands at 177 k-points): 22 s on 16 vCPUs (AMD EPYC).", "Our DFT code, r²SCAN single point with density of states (12 atoms, 105 k-points, 840-point k-mesh for the density of states): 12 s on 16 vCPUs (AMD EPYC).", "Our DFT code, r²SCAN+SOC single point with density of states (12 atoms, 105 k-points, 840-point k-mesh for the density of states): 70 s on 16 vCPUs (AMD EPYC).", "Together these used 45 vCPU-minutes."]}}